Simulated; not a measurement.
{"formula": "Rb2NaAmCl6", "space_group": "C2/m", "property": "altermagnetism and spin splitting", "method": {"name": "r²SCAN+rVV10", "program": "dft", "known_error": "Its classing of a given order agreed with a second analysis for all 137 antiferromagnets in our tests, so it is as sure as the calculated order and structure."}, "notes": ["These values belong to the calculated collinear order, which may well not be the real one, and another order would have others.", "The values leave out spin–orbit coupling.", "The remaining notes are on the crystal's structure and ground state.", "Nearly all the compounds of Am from which the hull is built are copies of like elements' compounds, so a missing competing phase is likelier than usual.", "A partly filled 5f shell has several states in r²SCAN, and a calculation can end in one that is up to 0.1 eV per atom above the lowest, with another gap and another ranking of the magnetic orders. An order of the 5f electrons can distort a crystal far more here than it really does: in our tests it strained a cubic one by 3.5%. In our tests against measurement, r²SCAN bound trivalent americium too weakly, by about 0.8 eV for each Am atom, and tetravalent by 0.4. So it can make americium divalent where it really isn't.", "The moments on americium are the spins alone, without the orbital moment. In trivalent americium, the usual kind, the orbital moment cancels the spin, so americium may really have no moment.", "r²SCAN puts the filled 5f levels of americium too high and the empty ones too low, so the real gap may be much wider than r²SCAN's, as it was by 1.5 to 2 eV in our tests of three dioxides.", "With spin–orbit coupling a gap in r²SCAN+rVV10 is usually too narrow, so it needn't be nearer the real one than the gap without.", "r²SCAN+rVV10 can choose the wrong magnetic order, or give one to a crystal that really has none."], "caution": "The crystal's structure or ground state is in some doubt; see the notes after the results.", "structure": {"cell": {"a": 13.027, "b": 7.371, "c": 7.691, "beta": 126.04}, "sites": [["Rb", "4i", 0.2537, 0, 0.7614], ["Na", "2a", 0, 0, 0], ["Am", "2d", 0, 0.5, 0.5], ["Cl", "4i", 0.2501, 0, 0.3355], ["Cl", "8j", 0.0469, 0.2511, 0.7942]], "relaxed_in": "r²SCAN+rVV10", "starting_structure": "a guess, made by putting other elements into another crystal's structure, with its cell estimated from like compounds, by learned potentials and a fit to DFT's volumes"}, "values": {"is_altermagnet": false, "largest_spin_moment_within_a_sphere_μB": 5.71}, "ground_state": {"method": "r²SCAN+rVV10", "program": "dft", "energy_above_hull_meV_per_atom": 38, "magnetic_order": "antiferromagnetic", "kind_of_order_is_decided_in_this_method": false}, "notes_on_the_results": {"notes": ["In the calculated order, spins are parallel out to 7.37 Å, and opposed in half of the Am–Am pairs at 7.49 Å and in all at 7.69 Å. The real crystal's pattern can be another.", "It isn't an altermagnet, since a translation takes one spin's atoms to the other's, which makes the two spins' bands the same at every k-point. None of the orders that were searched is one.", "The remaining notes are on the crystal's structure and ground state.", "The crystal's relaxation began in space group Fm-3m with 10 atoms in the primitive cell, and didn't keep that symmetry.", "The magnetic order is undecided, since a start with parallel spins from this structure ends lower.", "Against the structure on which the magnetic orders were first compared, the lowest one's relaxation strains the crystal by up to 3.0% and shifts atoms by up to 0.61 Å.", "Relaxed from the crystal's structure, a start with parallel spins ends as low or lower, so the magnetic order is in doubt."]}}